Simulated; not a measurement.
{"formula": "NaTlCa2Cl6", "space_group": "R3", "property": "effective masses", "method": {"name": "r²SCAN+rVV10 without spin–orbit coupling or phonons, as the bare bands' conductivity masses, averaged over each edge's carriers at 300 K", "program": "The DFT code and BoltzTraP2 26.3.1"}, "notes": ["A carrier's mass is the harmonic mean over directions.", "The distance to the next band is the least at one k-point, among the states within 0.1 eV of the edge.", "Spin–orbit coupling on its heavy atoms can change the masses markedly.", "Coordinates of k are in the reciprocal axes of the conventional cell.", "The remaining notes are on the crystal's structure and ground state.", "Without spin–orbit coupling, the gap in r²SCAN+rVV10 of a halide of Tl or Pb is typically about 10% too narrow.", "With spin–orbit coupling a gap in r²SCAN+rVV10 is usually too narrow, so it needn't be nearer the real one than the gap without."], "caution": "Some of these results are doubtful; see the notes after them.", "values": {"electron_mass_mₑ": 0.96, "electron_masses_by_direction_mₑ": {"in the ab plane": 1.3, "along c": 0.65}, "electron_density_of_states_mass_mₑ": 0.97, "effective_density_of_conduction_states_at_300_K_per_cm3": 2.4e+19, "conduction_bottom_at": "zone-boundary point k = (0, 0, 1.5)", "distance_to_the_next_conduction_band_eV": 1.28, "hole_mass_mₑ": 3.8, "hole_masses_by_direction_mₑ": {"in the ab plane": 4.9, "along c": 2.6}, "hole_density_of_states_mass_mₑ": 5.4, "effective_density_of_valence_states_at_300_K_per_cm3": 3.2e+20, "valence_top_at": "zone-boundary point k = (0, 0, 1.5)", "distance_to_the_next_valence_band_eV": 0.75}, "structure": {"cell": {"a": 7.218, "c": 18.503}, "sites": [["Na", "3a", 0, 0, 0], ["Tl", "3a", 0, 0, 0.475], ["Ca", "3a", 0, 0, 0.2053], ["Ca", "3a", 0, 0, 0.6964], ["Cl", "9b", 0.0379, 0.3442, 0.2775], ["Cl", "9b", 0.0927, 0.7437, 0.7755]], "relaxed_in": "r²SCAN+rVV10", "starting_structure": "a calculated one from the Alexandria database"}, "ground_state": {"method": "r²SCAN+rVV10", "program": "dft", "energy_above_hull_meV_per_atom": 33, "magnetic_order": "none"}, "notes_on_the_results": {"on_the_method": {"known_error": "We have no test on bands as narrow as its holes', whose masses depend strongly on the functional, and whose real carriers often hop as small polarons."}}, "run_times": {"this_property": ["r²SCAN+rVV10 single point with band energies, 2 runs (10 atoms, 50 k-points): 9 s (bands at 1 k-point) and 24 s (bands at 40 k-points) on 4 vCPUs (Intel Xeon).", "r²SCAN+rVV10 single point with band energies, 4 runs (10 atoms, 50 k-points): from 7 s (bands at 240 k-points) to 32 s (bands at 320 k-points) on 16 vCPUs, summing to 73 s.", "BoltzTraP2, band interpolation and Boltzmann transport (10 atoms, 2 bands, 370 irreducible k-points): 3 s on 4 vCPUs (AMD EPYC).", "Together these used 22 vCPU-minutes."]}}